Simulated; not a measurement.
{"formula": "Nb5RuPt4", "space_group": "P4/mmm", "property": "relaxed structure and formation energy", "method": {"name": "r²SCAN", "program": "dft", "known_error": "On alloys and other crystals with few anions or none in our tests, it missed measured formation enthalpies by 0.05 eV per atom and volumes by 1.5% on average. Its competing phases and elements may have used any of our builds. Put on one zero, their energies agreed within 0.13 meV per atom in nine of ten, but about one magnetic run in fifty ended in another state."}, "notes": ["A learned potential took the relaxation's first steps, and DFT finished it. No distortion of lower symmetry was looked for, except any that an order of spins or orbitals brings, so the crystal may be unstable against one.", "The values with spin–orbit coupling rest on a further run, with no atom moved. All the others leave it out.", "The hull is built from a list of measured and predicted phases of these elements, in the same method. Most of those were relaxed by a learned potential and then loosely by DFT, which in a few left the potential's cell as it was.", "In our tests the cohesive energies of 22 transition metals missed by 0.4 eV per atom on average, and a compound carries its elements' errors in proportion.", "The states at the Fermi level are averaged over about 0.1 eV.", "A label such as Nb1 counts that element's sites, in the structure's order.", "The formation energy is relative to bcc Nb, hcp Ru and fcc Pt.", "Our list of phases has no other structure of this formula, so none was compared."], "structure": {"cell": {"a": 2.822, "c": 20.208}, "sites": [["Nb", "1a", 0, 0, 0], ["Nb", "2g", 0, 0, 0.2025], ["Nb", "2g", 0, 0, 0.4063], ["Ru", "1d", 0.5, 0.5, 0.5], ["Pt", "2h", 0.5, 0.5, 0.1013], ["Pt", "2h", 0.5, 0.5, 0.3025]], "relaxed_in": "r²SCAN", "before_relaxation": {"source": "a calculated one from the Alexandria database", "space_group": "P4/mmm", "cell": {"a": 2.842, "c": 20.336}, "sites": [["Nb", "1a", 0, 0, 0], ["Nb", "2g", 0, 0, 0.2025], ["Nb", "2g", 0, 0, 0.406], ["Ru", "1d", 0.5, 0.5, 0.5], ["Pt", "2h", 0.5, 0.5, 0.1011], ["Pt", "2h", 0.5, 0.5, 0.3019]]}}, "values": {"formation_energy_eV_per_atom": -0.589, "energy_above_hull_meV_per_atom": 41, "cohesive_energy_eV_per_atom": 6.71, "band_gap_eV": 0.0, "states_at_fermi_level_per_eV_per_atom": 0.76, "unenhanced_sommerfeld_coefficient_mJ_per_K2_per_mol_of_atoms": 1.79, "density_g_per_cm3": 13.89, "volume_Å3_per_atom": 16.09, "magnetic_order": "none", "formation_energy_with_spin_orbit_eV_per_atom": -0.583, "band_gap_with_spin_orbit_eV": 0.0, "states_at_fermi_level_with_spin_orbit_per_eV_per_atom": 0.76, "dimensions_of_bonding": 3, "is_polar": false, "nearest_neighbours_Å": {"Nb–Ru": 2.75, "Nb–Nb": 2.82, "Pt–Pt": 2.82}, "neighbours": {"Nb1": "4 Nb at 2.82 Å and 8 Pt at 2.86 Å [cuboctahedron]", "Nb2": "4 Nb at 2.82 Å and 8 Pt (4 at 2.84 and 4 at 2.86 Å) [cuboctahedron]", "Nb3": "4 Ru at 2.75 Å, 4 Nb at 2.82 Å and 4 Pt at 2.90 Å [cuboctahedron]", "Ru": "8 Nb at 2.75 Å and 4 Ru at 2.82 Å [cuboctahedron]", "Pt1": "4 Pt at 2.82 Å and 8 Nb at 2.86 Å [cuboctahedron]", "Pt2": "4 Pt at 2.82 Å and 8 Nb (4 at 2.84 and 4 at 2.90 Å) [cuboctahedron]"}, "shortest_distances_of_other_pairs_Å": {"Ru–Pt": 3.99}, "lowest_mixture_of_other_formulas": [{"formula": "NbPt", "space_group": "P4/mmm", "share_of_atoms": 0.8, "formation_energy_eV_per_atom": -0.71, "structure_is_by_analogy": true}, {"formula": "NbRu", "space_group": "Immm", "share_of_atoms": 0.2, "formation_energy_eV_per_atom": -0.309, "structure_is_by_analogy": true}], "energy_above_that_mixture_meV_per_atom": 41}, "notes_on_the_results": {"notes": ["No lower state came from starting with parallel or opposed spins. The first, coarse run had moments, which died in the relaxation."]}, "run_times": {"relaxation_and_ground_state": ["The learned potential PET-MAD, first guess at the structure, which DFT may not use (10 atoms): 19 s on 4 vCPUs (AMD EPYC).", "r²SCAN single point, 17 runs: from 9 s (10 atoms, 242 k-points, light settings) to 30 s (20 atoms, 98 k-points, spin-polarised, light settings) on 4 vCPUs (AMD EPYC), summing to 5.2 min.", "r²SCAN single point, 4 runs (20 atoms, spin-polarised, light settings): from 10 s (98 k-points) to 18 s (162 k-points) on 16 vCPUs (AMD EPYC), summing to 58 s.", "r²SCAN relaxation, 3 runs (10 atoms): from 16 s (676 k-points, 6 steps) to 18 s (242 k-points, spin-polarised, 5 steps) on 16 vCPUs (AMD EPYC), summing to 52 s.", "r²SCAN single point with band energies (10 atoms, 288 k-points, bands at 155 k-points): 10 s on 16 vCPUs (AMD EPYC).", "r²SCAN single point with density of states (10 atoms, 100 k-points, 800-point k-mesh for the density of states): 17 s on 4 vCPUs (AMD EPYC).", "r²SCAN+SOC single point with density of states (10 atoms, 100 k-points, 800-point k-mesh for the density of states): 18 s on 16 vCPUs (AMD EPYC).", "Together these used 60 vCPU-minutes."]}}